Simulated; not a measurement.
{"material": "VIr on ZnTe(001)", "family": "metallic compounds on III–V and II–VI semiconductors", "design": {"semiconductor": "ZnTe", "face": "(001)", "contact": "VIr"}, "name": "VIr on ZnTe(001)", "semiconductor": "ZnTe", "semiconductor_face": "(001)", "contact": "VIr", "contact_structure": "relaxed from COD 2310206", "contact_space_group": "Cmmm", "spin": "none, so any magnetic order is left out", "terminating_element": null, "segregated_element": null, "method": "Periodic cells of alternating semiconductor and contact, each with two interfaces and its own orientation of the contact, which takes the strain. The learned potential PET-MAD chose each cell's endings and arrangement. Our DFT code then relaxed all but the semiconductor's middle in r²SCAN (PAW, 480 eV). A barrier joins r²SCAN's Fermi level to the bulk's HSE06 band edges through the electrostatic potential in that middle, with spin–orbit coupling in the valence edge. It and the interface energy are means of the cell's two interfaces. The interface energy is against the bulk semiconductor and the strained contact, whose strain energy is the learned potential's, at the chemical potentials given, which are in the middle of any range that is left free, and against the pure element for any added atoms. That with no reservoir has each cell at the potentials that favour it least, of those that the two crystals allow. A relaxation has settled once its forces are under 0.12 eV/Å and the next step promises under 0.03 eV, or once they are under 0.35 eV/Å and two steps have gained under 0.03 eV.", "check_against_measurements": {"summary": "This method failed its comparison with measurements on such contacts. Against 47 published barriers of cleanly laid contacts on III–V crystals, nearly all pure metals and two on an antimony-covered face, it was 0.30 eV off (root mean square), and 0.19 eV too low on average. The difference between two contacts on one crystal was 0.22 eV off, which is worse than the 0.17 eV of predicting none, though the difference between two semiconductors under one metal did beat that. These compounds, the ordered alloys and interface energies are unchecked. So these values are this method's, and aren't known to be a real contact's.", "properties": {}}, "notes": ["every interface is clean and at 0 K; the search lets the outer 3 to 4 Å of each crystal mix, which for a reactive metal can take up most or all of the contact, as that may be only 11 Å thick", "the search is short and can miss the lowest arrangement, and the barriers have no image lowering or band bending", "the k-mesh is shifted to leave out the zone's centre, so states at a band's very edge aren't sampled; a negative barrier means that the Fermi level lies in the band, and its size is rough", "VASP supplied the band edges' small steps from the k-mesh to the true extrema, and the spin–orbit shift", "the comparison with measurements above has no II–VI crystal; in a separate one, electron barriers on ZnS, ZnTe and CdTe were nearly 0.4 eV too low"], "caution": "Some of these results are doubtful; see the notes after them.", "electron_barrier_eV": 1.57, "hole_barrier_eV": 0.39, "hse06_band_gap_eV": 1.96, "interface_energy_J_per_m2": 1.7, "interface_energy_with_no_reservoir_J_per_m2": 2.13, "values_are": "means over the cells", "cells_without_a_result": 0, "barrier_standard_error_eV": 0.1, "barrier_standard_error_is": "from the 0.14 eV by which such a contact's cells usually scatter", "chemical_potentials_against_the_elements_eV": {"Zn": -0.57, "Te": -0.57, "V": -0.61, "Ir": -0.61}, "cells": [{"contact_face": "(110)", "contact_strains_percent": [2.5, -2.2], "area_angstrom2": 74.8, "formula": "Ir36Te37V35Zn30", "electron_barrier_eV": 1.62, "hole_barrier_eV": 0.34, "interface_energy_J_per_m2": 1.53, "rough_electron_barriers_at_the_semiconductors_upper_and_lower_faces_from_the_field_in_its_middle_eV": [1.73, 1.51], "k_mesh": [4, 4, 1], "largest_force_eV_per_angstrom": 0.086, "relaxation_settled": true, "thickest_mixed_layer_angstrom": 0.1, "contact_atoms": 71, "contact_atoms_over_3.6_angstrom_from_the_semiconductors": 44, "structure_from_the_learned_potential": {"lattice_angstrom": [[8.647, 0.0, 0.0], [0.0, 8.647, 0.0], [-3.174, -3.467, 40.094]], "species": ["V", "V", "V", "V", "V", "V", "Ir", "Ir", "Ir", "Ir", "Ir", "Ir", "Ir", "Ir", "Ir", "Ir", "Ir", "Ir", "V", "V", "V", "V", "V", "V", "Te", "Te", "Te", "Te", "Zn", "Zn", "Zn", "Te", "Te", "Te", "Te", "Zn", "Zn", "Zn", "Zn", "Te", "Te", "Te", "Te", "Zn", "Zn", "Zn", "Zn", "Te", "Te", "Te", "Te", "Zn", "Zn", "Zn", "Zn", "Te", "Te", "Te", "Te", "Zn", "Zn", "Zn", "Zn", "Te", "Te", "Te", "Te", "Zn", "Zn", "Zn", "Zn", "Te", "Te", "Te", "Te", "Zn", "Zn", "Zn", "Zn", "Te", "Te", "Te", "Te", "Zn", "Zn", "Te", "Te", "Te", "Te", "Te", "V", "V", "V", "Zn", "V", "V", "Ir", "Ir", "Ir", "Ir", "Ir", "Ir", "Ir", "Ir", "Ir", "Ir", "Ir", "Ir", "V", "V", "V", "V", "V", "V", "V", "V", "V", "V", "V", "V", "Ir", "Ir", "Ir", "Ir", "Ir", "Ir", "Ir", "Ir", "Ir", "Ir", "Ir", "Ir", "V", "V", "V", "V", "V", "V"], "cartesian_positions_angstrom": [[0.235, 2.936, -17.388], [3.143, 2.932, -17.38], [0.255, 7.258, -17.368], [6.019, 7.259, -17.361], [3.132, 7.262, -17.362], [6.021, 2.936, -17.363], [1.68, 5.077, -17.023], [1.677, 0.768, -17.007], [7.472, 0.755, -17.004], [4.579, 0.753, -16.994], [4.582, 5.074, -16.978], [7.464, 5.092, -16.97], [1.723, 7.211, -15.238], [1.689, 2.933, -15.252], [7.447, 2.916, -15.233], [7.48, 7.309, -15.215], [4.59, 7.317, -15.212], [4.574, 2.997, -15.206], [3.088, 5.059, -14.824], [6.0, 0.749, -14.816], [3.094, 0.755, -14.792], [6.013, 5.07, -14.773], [0.256, 5.034, -14.703], [0.302, 0.722, -14.704], [0.304, 2.758, -12.925], [4.523, 1.832, -12.79], [4.388, 6.148, -12.775], [8.264, 6.678, -12.746], [2.014, 8.074, -12.705], [2.359, 2.363, -10.915], [6.41, 6.424, -10.756], [2.136, 8.616, -10.03], [6.434, 0.185, -9.982], [6.518, 4.054, -9.914], [2.225, 4.656, -9.907], [0.037, 4.32, -8.417], [4.371, 4.315, -8.389], [8.546, 8.645, -8.43], [4.37, 8.633, -8.404], [4.327, 6.492, -6.866], [4.304, 2.147, -6.867], [0.001, 6.494, -6.884], [0.018, 2.15, -6.88], [6.486, 2.162, -5.35], [6.486, 6.486, -5.35], [2.162, 2.162, -5.35], [2.162, 6.486, -5.35], [6.486, 4.324, -3.822], [6.486, 8.647, -3.822], [2.162, 4.324, -3.822], [2.162, 8.647, -3.822], [0.0, 0.0, -2.293], [0.0, 4.324, -2.293], [4.324, 0.0, -2.293], [4.324, 4.324, -2.293], [0.0, 2.162, -0.764], [0.0, 6.486, -0.764], [4.324, 2.162, -0.764], [4.324, 6.486, -0.764], [2.162, 6.486, 0.764], [2.162, 2.162, 0.764], [6.486, 6.486, 0.764], [6.486, 2.162, 0.764], [2.162, 8.647, 2.293], [2.162, 4.324, 2.293], [6.486, 8.647, 2.293], [6.486, 4.324, 2.293], [4.324, 4.324, 3.822], [4.324, 0.0, 3.822], [8.647, 4.324, 3.822], [8.647, 0.0, 3.822], [4.324, 6.486, 5.35], [4.324, 2.162, 5.35], [8.647, 6.486, 5.35], [8.647, 2.162, 5.35], [6.492, 2.193, 6.906], [6.493, 6.512, 6.903], [2.157, 2.158, 6.888], [2.156, 6.42, 6.885], [1.95, 8.603, 8.405], [1.871, 4.284, 8.472], [6.767, 0.027, 8.469], [6.68, 4.356, 8.481], [4.352, 0.055, 8.977], [4.272, 4.396, 9.065], [7.136, 2.742, 11.94], [4.42, 0.53, 11.959], [1.253, 0.667, 11.983], [3.997, 4.819, 11.996], [7.234, 6.92, 11.985], [5.766, 3.816, 13.868], [2.796, 8.075, 13.884], [8.65, 8.072, 13.896], [8.647, 3.833, 13.897], [5.787, 8.103, 13.907], [2.794, 3.777, 14.054], [4.288, 1.71, 14.387], [7.153, 1.55, 14.377], [4.275, 6.024, 14.405], [1.431, 1.7, 14.419], [7.129, 5.888, 14.422], [1.417, 5.972, 14.433], [4.278, 8.125, 16.172], [4.285, 3.79, 16.175], [1.4, 8.152, 16.201], [7.179, 8.128, 16.205], [7.136, 3.814, 16.233], [1.402, 3.783, 16.273], [2.829, 5.976, 16.518], [5.73, 1.648, 16.519], [2.858, 1.641, 16.542], [8.58, 1.653, 16.545], [8.62, 5.97, 16.535], [5.71, 5.978, 16.542], [5.714, 8.775, 18.328], [5.731, 4.452, 18.336], [2.85, 8.776, 18.335], [2.832, 4.449, 18.33], [8.611, 8.776, 18.344], [8.606, 4.453, 18.35], [7.163, 2.298, 18.713], [7.167, 6.628, 18.699], [4.284, 2.306, 18.706], [4.278, 6.628, 18.704], [1.403, 2.292, 18.727], [1.406, 6.631, 18.71], [7.164, 8.783, 20.569], [7.164, 4.466, 20.577], [4.279, 8.796, 20.57], [4.28, 4.46, 20.57], [1.404, 8.789, 20.573], [1.403, 4.465, 20.575], [5.717, 2.29, 20.931], [5.719, 6.613, 20.916], [2.845, 2.289, 20.943], [2.845, 6.611, 20.939], [8.604, 2.286, 20.938], [8.607, 6.61, 20.928]]}, "structure_relaxed_in_r2scan": {"lattice_angstrom": [[8.647, 0.0, 0.0], [0.0, 8.647, 0.0], [-3.223, -3.482, 40.111]], "species": ["V", "V", "V", "V", "V", "V", "Ir", "Ir", "Ir", "Ir", "Ir", "Ir", "Ir", "Ir", "Ir", "Ir", "Ir", "Ir", "V", "V", "V", "V", "V", "V", "Te", "Te", "Te", "Te", "Zn", "Zn", "Zn", "Te", "Te", "Te", "Te", "Zn", "Zn", "Zn", "Zn", "Te", "Te", "Te", "Te", "Zn", "Zn", "Zn", "Zn", "Te", "Te", "Te", "Te", "Zn", "Zn", "Zn", "Zn", "Te", "Te", "Te", "Te", "Zn", "Zn", "Zn", "Zn", "Te", "Te", "Te", "Te", "Zn", "Zn", "Zn", "Zn", "Te", "Te", "Te", "Te", "Zn", "Zn", "Zn", "Zn", "Te", "Te", "Te", "Te", "Zn", "Zn", "Te", "Te", "Te", "Te", "Te", "V", "V", "V", "Zn", "V", "V", "Ir", "Ir", "Ir", "Ir", "Ir", "Ir", "Ir", "Ir", "Ir", "Ir", "Ir", "Ir", "V", "V", "V", "V", "V", "V", "V", "V", "V", "V", "V", "V", "Ir", "Ir", "Ir", "Ir", "Ir", "Ir", "Ir", "Ir", "Ir", "Ir", "Ir", "Ir", "V", "V", "V", "V", "V", "V"], "cartesian_positions_angstrom": [[0.3, 2.98, -17.417], [3.188, 2.974, -17.448], [0.31, 7.289, -17.42], [6.071, 7.282, -17.403], [3.177, 7.295, -17.42], [6.08, 2.985, -17.42], [1.745, 5.142, -17.042], [1.749, 0.821, -17.017], [7.505, 0.815, -17.042], [4.632, 0.799, -17.008], [4.636, 5.131, -16.999], [7.513, 5.138, -16.948], [1.759, 7.266, -15.22], [1.758, 3.025, -15.238], [7.502, 2.952, -15.237], [7.516, 7.41, -15.22], [4.623, 7.338, -15.221], [4.624, 3.056, -15.232], [3.208, 5.097, -14.864], [5.95, 0.789, -14.814], [3.264, 0.8, -14.807], [6.1, 5.117, -14.672], [0.274, 5.086, -14.797], [0.356, 0.728, -14.9], [0.314, 2.602, -13.012], [4.595, 1.92, -12.793], [4.344, 6.186, -12.771], [7.954, 6.41, -12.805], [1.913, 7.862, -12.736], [2.41, 2.303, -10.901], [6.281, 6.429, -10.609], [2.091, 8.539, -10.103], [6.422, 0.214, -9.98], [6.474, 4.032, -9.903], [2.192, 4.614, -9.94], [0.01, 4.3, -8.425], [4.322, 4.299, -8.384], [8.535, 8.628, -8.428], [4.355, 8.621, -8.407], [4.319, 6.479, -6.873], [4.288, 2.132, -6.87], [-0.0, 6.478, -6.893], [0.018, 2.138, -6.887], [6.486, 2.162, -5.35], [6.486, 6.486, -5.35], [2.162, 2.162, -5.35], [2.162, 6.486, -5.35], [6.486, 4.324, -3.822], [6.486, 8.647, -3.822], [2.162, 4.324, -3.822], [2.162, 8.647, -3.822], [0.0, 0.0, -2.293], [0.0, 4.324, -2.293], [4.324, 0.0, -2.293], [4.324, 4.324, -2.293], [0.0, 2.162, -0.764], [0.0, 6.486, -0.764], [4.324, 2.162, -0.764], [4.324, 6.486, -0.764], [2.162, 6.486, 0.764], [2.162, 2.162, 0.764], [6.486, 6.486, 0.764], [6.486, 2.162, 0.764], [2.162, 8.647, 2.293], [2.162, 4.324, 2.293], [6.486, 8.647, 2.293], [6.486, 4.324, 2.293], [4.324, 4.324, 3.822], [4.324, 0.0, 3.822], [8.647, 4.324, 3.822], [8.647, 0.0, 3.822], [4.324, 6.486, 5.35], [4.324, 2.162, 5.35], [8.647, 6.486, 5.35], [8.647, 2.162, 5.35], [6.492, 2.183, 6.898], [6.494, 6.514, 6.896], [2.153, 2.148, 6.892], [2.156, 6.418, 6.881], [1.928, 8.587, 8.416], [1.856, 4.28, 8.48], [6.756, 0.02, 8.476], [6.701, 4.347, 8.474], [4.332, 0.05, 8.986], [4.277, 4.387, 8.952], [7.118, 2.797, 11.943], [4.433, 0.599, 11.968], [1.267, 0.693, 11.998], [3.895, 4.865, 12.044], [7.258, 6.891, 11.996], [5.756, 3.846, 13.874], [2.847, 8.109, 13.928], [8.603, 8.125, 13.843], [8.667, 3.848, 13.932], [5.814, 8.126, 13.874], [2.753, 3.79, 14.12], [4.309, 1.76, 14.388], [7.172, 1.583, 14.366], [4.272, 6.064, 14.417], [1.449, 1.73, 14.415], [7.142, 5.901, 14.449], [1.406, 6.035, 14.446], [4.295, 8.152, 16.179], [4.296, 3.808, 16.191], [1.428, 8.169, 16.179], [7.181, 8.14, 16.189], [7.142, 3.82, 16.241], [1.404, 3.806, 16.283], [2.842, 5.992, 16.566], [5.743, 1.649, 16.549], [2.864, 1.641, 16.584], [8.59, 1.657, 16.539], [8.635, 6.0, 16.563], [5.722, 5.986, 16.587], [5.733, 8.786, 18.317], [5.735, 4.457, 18.337], [2.854, 8.768, 18.332], [2.839, 4.462, 18.318], [8.618, 8.782, 18.304], [8.604, 4.472, 18.328], [7.177, 2.292, 18.71], [7.169, 6.635, 18.703], [4.292, 2.308, 18.695], [4.288, 6.632, 18.714], [1.409, 2.291, 18.709], [1.41, 6.639, 18.708], [7.175, 8.79, 20.583], [7.168, 4.472, 20.592], [4.292, 8.81, 20.586], [4.287, 4.463, 20.595], [1.408, 8.801, 20.582], [1.41, 4.47, 20.588], [5.728, 2.298, 20.929], [5.728, 6.629, 20.934], [2.853, 2.307, 20.926], [2.846, 6.637, 20.931], [8.618, 2.305, 20.93], [8.619, 6.624, 20.911]]}}, {"contact_face": "(021)", "contact_strains_percent": [0.4, -1.3], "area_angstrom2": 74.8, "formula": "Ir36Te32V35Zn27", "electron_barrier_eV": 1.51, "hole_barrier_eV": 0.44, "interface_energy_J_per_m2": 1.86, "rough_electron_barriers_at_the_semiconductors_upper_and_lower_faces_from_the_field_in_its_middle_eV": [1.66, 1.37], "k_mesh": [4, 4, 1], "largest_force_eV_per_angstrom": 0.11, "relaxation_settled": true, "thickest_mixed_layer_angstrom": 0.0, "contact_atoms": 71, "contact_atoms_over_3.6_angstrom_from_the_semiconductors": 50, "structure_from_the_learned_potential": {"lattice_angstrom": [[-8.647, 0.0, 0.0], [-4.324, -8.647, 0.0], [-2.467, 2.676, 36.617]], "species": ["V", "V", "V", "V", "V", "V", "Ir", "Ir", "Ir", "Ir", "Ir", "Ir", "Ir", "Ir", "Ir", "Ir", "Ir", "Ir", "V", "V", "V", "V", "V", "V", "Te", "Te", "Te", "Te", "Zn", "Zn", "Zn", "Zn", "Te", "Te", "Te", "Te", "Zn", "Zn", "Zn", "Zn", "Te", "Te", "Te", "Te", "Zn", "Zn", "Zn", "Zn", "Te", "Te", "Te", "Te", "Zn", "Zn", "Zn", "Zn", "Te", "Te", "Te", "Te", "Zn", "Zn", "Zn", "Zn", "Te", "Te", "Te", "Te", "Zn", "Zn", "Zn", "Zn", "Te", "Te", "Te", "Te", "Zn", "Zn", "Te", "Zn", "Te", "Te", "Te", "Ir", "Ir", "V", "V", "Ir", "V", "V", "V", "Ir", "Ir", "Ir", "Ir", "Ir", "Ir", "V", "V", "V", "V", "V", "V", "Ir", "Ir", "Ir", "Ir", "Ir", "Ir", "V", "V", "V", "V", "V", "V", "Ir", "Ir", "Ir", "Ir", "Ir", "Ir", "V", "V", "V", "V", "V", "V", "Ir", "Ir", "Ir"], "cartesian_positions_angstrom": [[-8.678, -6.535, -14.813], [-4.353, -6.433, -14.805], [-8.675, -0.756, -14.804], [-4.35, -0.652, -14.814], [-4.352, -3.669, -14.808], [-8.678, -3.568, -14.813], [-6.475, -2.162, -14.596], [-6.481, -7.91, -14.52], [-10.807, -5.056, -14.52], [-2.201, -2.164, -14.558], [-10.84, -7.909, -14.495], [-6.519, -5.058, -14.497], [-4.337, -2.157, -12.725], [-8.656, -5.084, -12.721], [-4.334, -7.881, -12.716], [-8.656, -2.161, -12.703], [-8.655, -7.882, -12.693], [-4.332, -5.083, -12.69], [-6.497, -3.584, -12.368], [-2.178, -3.606, -12.367], [-6.497, -0.733, -12.369], [-2.18, -0.715, -12.372], [-6.505, -6.481, -12.068], [-10.828, -6.48, -12.068], [-6.484, -4.558, -9.94], [-10.805, -8.401, -9.942], [-10.81, -4.561, -9.938], [-6.483, -8.4, -9.942], [-8.647, -4.361, -8.414], [-12.968, -8.609, -8.415], [-8.646, -8.608, -8.416], [-4.326, -4.362, -8.414], [-4.323, -6.485, -6.843], [-8.647, -6.484, -6.843], [-8.648, -2.16, -6.938], [-4.323, -2.16, -6.938], [-6.486, -2.162, -5.35], [-2.162, -2.162, -5.35], [-6.486, -6.486, -5.35], [-10.809, -6.486, -5.35], [-6.486, 0.0, -3.822], [-2.162, 0.0, -3.822], [-6.486, -4.324, -3.822], [-10.809, -4.324, -3.822], [-4.324, -4.324, -2.293], [-8.647, -4.324, -2.293], [0.0, 0.0, -2.293], [-4.324, 0.0, -2.293], [-4.324, -2.162, -0.764], [-8.647, -2.162, -0.764], [-4.324, -6.486, -0.764], [-8.647, -6.486, -0.764], [-10.809, -6.486, 0.764], [-6.486, -6.486, 0.764], [-6.486, -2.162, 0.764], [-2.162, -2.162, 0.764], [-10.809, -4.324, 2.293], [-6.486, -4.324, 2.293], [-6.486, 0.0, 2.293], [-2.162, 0.0, 2.293], [-8.647, -8.647, 3.822], [-4.324, -8.647, 3.822], [-4.324, -4.324, 3.822], [-8.647, -4.324, 3.822], [-8.647, -6.486, 5.35], [-4.324, -6.486, 5.35], [-4.324, -2.162, 5.35], [-8.647, -2.162, 5.35], [-2.151, -2.24, 6.886], [-6.489, -2.198, 6.905], [-10.806, -6.535, 6.873], [-6.486, -6.383, 6.884], [-10.509, -4.374, 8.37], [-6.826, -0.031, 8.385], [-6.684, -4.333, 8.497], [-6.498, -8.581, 8.504], [-4.253, -4.334, 9.122], [-8.89, -8.572, 9.49], [-4.255, -2.31, 11.014], [-6.015, -8.282, 11.112], [-3.746, -6.424, 11.145], [-9.031, -2.441, 11.375], [-9.022, -6.939, 11.868], [-2.612, -2.375, 13.137], [-11.266, -7.963, 13.176], [-5.068, -3.606, 13.25], [-9.347, -4.305, 13.308], [-7.116, -5.284, 13.25], [-5.058, -1.201, 13.304], [-5.067, -6.892, 13.318], [-0.572, -0.601, 13.376], [-7.268, -8.125, 13.421], [-2.932, -5.208, 13.448], [-7.326, -2.407, 13.458], [-9.522, -2.376, 15.252], [-5.201, -5.252, 15.302], [-9.518, -8.116, 15.287], [-3.223, -1.161, 15.339], [-3.214, -3.549, 15.369], [-7.513, -0.68, 15.374], [-11.855, -6.92, 15.4], [-7.58, -6.458, 15.403], [-7.55, -4.064, 15.436], [-5.53, -2.395, 15.544], [-9.884, -5.23, 15.62], [-5.54, -8.125, 15.61], [-7.742, -8.142, 17.463], [-7.742, -2.36, 17.453], [-3.434, -5.242, 17.468], [-1.403, -1.18, 17.574], [-5.735, -4.054, 17.606], [-10.055, -6.94, 17.568], [-5.729, -6.444, 17.613], [-5.728, -0.67, 17.529], [-10.052, -3.568, 17.572], [-12.402, -8.131, 17.724], [-3.753, -2.366, 17.707], [-8.082, -5.254, 17.747], [-6.033, -8.138, 19.613], [-6.028, -2.356, 19.613], [-10.351, -5.252, 19.618], [-8.314, -1.104, 19.832], [-3.994, -3.971, 19.814], [-8.308, -6.858, 19.842], [-3.991, -6.514, 19.831], [-3.986, -0.772, 19.826], [-8.315, -3.631, 19.819], [-10.583, -8.137, 19.784], [-1.931, -2.37, 19.793], [-6.254, -5.245, 19.811]]}, "structure_relaxed_in_r2scan": {"lattice_angstrom": [[-8.647, 0.0, 0.0], [-4.324, -8.647, 0.0], [-2.507, 2.667, 36.629]], "species": ["V", "V", "V", "V", "V", "V", "Ir", "Ir", "Ir", "Ir", "Ir", "Ir", "Ir", "Ir", "Ir", "Ir", "Ir", "Ir", "V", "V", "V", "V", "V", "V", "Te", "Te", "Te", "Te", "Zn", "Zn", "Zn", "Zn", "Te", "Te", "Te", "Te", "Zn", "Zn", "Zn", "Zn", "Te", "Te", "Te", "Te", "Zn", "Zn", "Zn", "Zn", "Te", "Te", "Te", "Te", "Zn", "Zn", "Zn", "Zn", "Te", "Te", "Te", "Te", "Zn", "Zn", "Zn", "Zn", "Te", "Te", "Te", "Te", "Zn", "Zn", "Zn", "Zn", "Te", "Te", "Te", "Te", "Zn", "Zn", "Te", "Zn", "Te", "Te", "Te", "Ir", "Ir", "V", "V", "Ir", "V", "V", "V", "Ir", "Ir", "Ir", "Ir", "Ir", "Ir", "V", "V", "V", "V", "V", "V", "Ir", "Ir", "Ir", "Ir", "Ir", "Ir", "V", "V", "V", "V", "V", "V", "Ir", "Ir", "Ir", "Ir", "Ir", "Ir", "V", "V", "V", "V", "V", "V", "Ir", "Ir", "Ir"], "cartesian_positions_angstrom": [[-8.674, -6.504, -14.834], [-4.352, -6.457, -14.828], [-8.677, -0.729, -14.838], [-4.35, -0.677, -14.847], [-4.344, -3.644, -14.849], [-8.681, -3.584, -14.848], [-6.48, -2.16, -14.562], [-6.49, -7.909, -14.472], [-10.803, -5.055, -14.469], [-2.161, -2.163, -14.568], [-10.808, -7.906, -14.497], [-6.489, -5.056, -14.498], [-4.305, -2.159, -12.738], [-8.626, -5.084, -12.707], [-4.311, -7.885, -12.708], [-8.643, -2.161, -12.718], [-8.654, -7.875, -12.697], [-4.336, -5.088, -12.696], [-6.476, -3.567, -12.368], [-2.155, -3.575, -12.358], [-6.472, -0.741, -12.365], [-2.157, -0.75, -12.362], [-6.493, -6.482, -12.07], [-10.813, -6.478, -12.074], [-6.505, -4.568, -9.942], [-10.814, -8.394, -9.94], [-10.818, -4.577, -9.939], [-6.483, -8.393, -9.941], [-8.659, -4.37, -8.42], [-12.972, -8.598, -8.42], [-8.649, -8.596, -8.424], [-4.339, -4.372, -8.425], [-4.325, -6.484, -6.83], [-8.648, -6.484, -6.83], [-8.65, -2.161, -6.94], [-4.325, -2.16, -6.944], [-6.486, -2.162, -5.35], [-2.162, -2.162, -5.35], [-6.486, -6.486, -5.35], [-10.809, -6.486, -5.35], [-6.486, 0.0, -3.822], [-2.162, 0.0, -3.822], [-6.486, -4.324, -3.822], [-10.809, -4.324, -3.822], [-4.324, -4.324, -2.293], [-8.647, -4.324, -2.293], [0.0, 0.0, -2.293], [-4.324, 0.0, -2.293], [-4.324, -2.162, -0.764], [-8.647, -2.162, -0.764], [-4.324, -6.486, -0.764], [-8.647, -6.486, -0.764], [-10.809, -6.486, 0.764], [-6.486, -6.486, 0.764], [-6.486, -2.162, 0.764], [-2.162, -2.162, 0.764], [-10.809, -4.324, 2.293], [-6.486, -4.324, 2.293], [-6.486, 0.0, 2.293], [-2.162, 0.0, 2.293], [-8.647, -8.647, 3.822], [-4.324, -8.647, 3.822], [-4.324, -4.324, 3.822], [-8.647, -4.324, 3.822], [-8.647, -6.486, 5.35], [-4.324, -6.486, 5.35], [-4.324, -2.162, 5.35], [-8.647, -2.162, 5.35], [-2.157, -2.283, 6.881], [-6.484, -2.191, 6.905], [-10.809, -6.54, 6.878], [-6.487, -6.375, 6.88], [-10.525, -4.39, 8.4], [-6.846, -0.034, 8.39], [-6.723, -4.329, 8.483], [-6.512, -8.593, 8.503], [-4.291, -4.344, 9.086], [-8.905, -8.529, 9.47], [-4.282, -2.318, 11.024], [-6.088, -8.396, 11.11], [-3.823, -6.437, 11.159], [-8.956, -2.383, 11.351], [-9.063, -6.974, 11.871], [-2.579, -2.344, 13.103], [-11.248, -8.004, 13.186], [-5.042, -3.607, 13.234], [-9.354, -4.198, 13.371], [-7.117, -5.252, 13.253], [-5.022, -1.174, 13.313], [-5.105, -6.879, 13.341], [-0.546, -0.58, 13.38], [-7.26, -8.083, 13.4], [-2.889, -5.218, 13.416], [-7.288, -2.381, 13.433], [-9.46, -2.358, 15.237], [-5.148, -5.235, 15.283], [-9.472, -8.093, 15.283], [-3.158, -1.158, 15.352], [-3.165, -3.522, 15.376], [-7.469, -0.656, 15.41], [-11.803, -6.939, 15.402], [-7.548, -6.429, 15.434], [-7.476, -4.067, 15.46], [-5.477, -2.377, 15.524], [-9.832, -5.212, 15.592], [-5.504, -8.116, 15.597], [-7.698, -8.133, 17.448], [-7.69, -2.362, 17.438], [-3.389, -5.251, 17.451], [-1.348, -1.2, 17.585], [-5.677, -4.064, 17.61], [-10.0, -6.965, 17.587], [-5.662, -6.43, 17.619], [-5.662, -0.662, 17.564], [-9.99, -3.565, 17.584], [-12.372, -8.133, 17.726], [-3.715, -2.367, 17.698], [-8.045, -5.252, 17.747], [-6.08, -8.137, 19.642], [-6.073, -2.365, 19.648], [-10.394, -5.255, 19.642], [-8.328, -1.031, 19.865], [-3.999, -3.908, 19.833], [-8.321, -6.791, 19.866], [-4.002, -6.581, 19.861], [-4.002, -0.829, 19.834], [-8.327, -3.702, 19.856], [-10.558, -8.137, 19.785], [-1.902, -2.369, 19.786], [-6.221, -5.245, 19.802]]}}], "notes_on_the_results": {"notes": ["in cells 1 and 2 the two interfaces together are rich in the semiconductor's anions, as the search could choose among a face's endings and add atoms; a real contact with fewer to draw on could have another barrier", "the search could add or remove atoms at the chemical potentials given, as if from a reservoir, and the interface energy includes what that gained; had the two crystals been their only source, with pure elements left over, the same cells would give 2.13 J/m², or less if those elements reacted in turn", "the calculated gap is 0.2 to 0.4 eV narrower than the measured one"]}, "run_times": ["structure search with the learned potential PET-MAD, 3 runs (130 to 144 atoms): 701 to 1,117 s each on 16 vCPUs (AMD EPYC).", "r²SCAN relaxation in our DFT code, 2 runs (130 to 138 atoms): 386 to 491 s each on 16 vCPUs (AMD EPYC, Intel Xeon).", "r²SCAN single point in our DFT code (138 atoms): 545 s on 60 vCPUs (AMD EPYC).", "r²SCAN single point in our DFT code (130 atoms): 531 s on 16 vCPUs (Intel Xeon)."]}